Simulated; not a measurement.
{"formula": "RbSm3F10", "space_group": "Fm-3m", "property": "lattice thermal conductivity", "of": {"temperature_K": 300}, "method": {"name": "the phonons' Boltzmann equation with three-phonon, four-phonon and isotope scattering, and wave-like tunnelling between branches, on forces from r²SCAN", "program": "Our DFT code, phono3py 4.13 and FourPhonon 1.3, with our own scripts for the force constants", "known_error": "In our test of r²SCAN near 300 K on 44 crystals that are bonded in three dimensions, it lay typically 13% above single crystals' measured values and 50% above polycrystals', and one in ten was off by a factor of 2."}, "notes": ["The conductivity is a mean over directions, for the perfect lattice as it is at 0 K, whether or not that survives to this temperature.", "The force constants were fitted to the forces in 28 randomly displaced supercells, with Born charges found by perturbation theory in our DFT code with r²SCAN.", "The strongest bonds set the cubic forces' share, which says little of a loosely held atom.", "The carriers' medians are weighted by the heat that each mode carries, and that of the free path needn't be the product of the other two. These medians follow whichever modes still carry the heat, so more scattering can raise them.", "Branches are counted from the lowest at each wavevector.", "The phonons' mesh has 125 wavevectors, and a listed mode's share of the heat is that of all its equivalent wavevectors together. The modes nearest Γ also stand for the longer waves that the mesh misses, so their shares, and those of the lowest frequencies, depend on the mesh.", "Tunnelling between branches is in the conductivity, and is left out of the shares of the heat and of the medians.", "The 4f levels of Sm, which scatter phonons and hold heat in a real crystal, are left out.", "An element's sites are numbered in the order in which the structure lists them.", "Wavevectors q are in the reciprocal axes of the conventional cell.", "Our tests of these vibrations against measurement had no crystal with a partly filled 4f shell in the core.", "The remaining notes are on the crystal's structure and ground state.", "Sm is calculated as trivalent, with its 4f electrons held in the core, so their moment and levels are left out. Its PAW file is pslibrary's, regenerated with an added f projector that was set by agreement with VASP.", "Sm's empty 4f level may really lie below the conduction band, and narrow the gap.", "The gap in r²SCAN is usually too narrow, unless a real 4f level lies inside it."], "values": {"conductivity_W_per_m_K": 2.9, "isotopically_pure_conductivity_W_per_m_K": 2.9, "conductivity_in_100_nm_grains_W_per_m_K": 2.1, "frequency_below_which_heat_is_carried_in_100_nm_grains_cm-1": {"50%": 48, "90%": 185}, "percent_of_heat_by_the_lowest_three_branches_in_100_nm_grains": 63, "lattice_thermal_diffusivity_mm2_per_s": 1.2, "isochoric_heat_capacity_MJ_per_m3_K": 2.45, "heat_carriers": {"median_free_path_nm": 47, "median_speed_km_per_s": 2.4, "median_lifetime_ps": 12, "percent_of_heat_capacity_that_carries_half_the_heat": 0.52}, "frequency_below_which_heat_is_carried_cm-1": {"50%": 45, "90%": 118}, "percent_of_heat_by_frequency_cm-1": {"0 to 40": 42, "40 to 60": 37, "60 to 80": 3, "80 to 100": 4, "100 to 120": 3, "120 to 140": 1, "140 to 160": 1, "160 to 180": 1, "180 to 200": 2, "over 200": 5}, "percent_of_heat_by_branch": {"1": 30, "2": 30, "3": 13, "4": 7, "5": 0, "6": 0, "7 to 84": 19}, "modes_that_carry_the_most_heat": [{"branch": 2, "at": "q = (1/5, 1/5, 1/5)", "equivalent_wavevectors": 8, "frequency_cm-1": 25, "speed_km_per_s": 2.4, "lifetime_ps": 49, "percent_of_heat": 12.8}, {"branch": 1, "at": "q = (1/5, 1/5, 1/5)", "equivalent_wavevectors": 8, "frequency_cm-1": 25, "speed_km_per_s": 2.4, "lifetime_ps": 49, "percent_of_heat": 12.8}, {"branch": 3, "at": "q = (1/5, 1/5, 1/5)", "equivalent_wavevectors": 8, "frequency_cm-1": 48, "speed_km_per_s": 4.4, "lifetime_ps": 13, "percent_of_heat": 11.4}, {"branch": 4, "at": "q = (2/5, 0, 0)", "equivalent_wavevectors": 6, "frequency_cm-1": 53, "speed_km_per_s": 4.2, "lifetime_ps": 10, "percent_of_heat": 6.1}, {"branch": 1, "at": "q = (2/5, 0, 0)", "equivalent_wavevectors": 6, "frequency_cm-1": 31, "speed_km_per_s": 2.5, "lifetime_ps": 27, "percent_of_heat": 5.6}, {"branch": 2, "at": "q = (2/5, 0, 0)", "equivalent_wavevectors": 6, "frequency_cm-1": 31, "speed_km_per_s": 2.5, "lifetime_ps": 27, "percent_of_heat": 5.6}, {"branch": 1, "at": "q = (2/5, 2/5, 0)", "equivalent_wavevectors": 12, "frequency_cm-1": 38, "speed_km_per_s": 2.1, "lifetime_ps": 23, "percent_of_heat": 5.3}, {"branch": 2, "at": "q = (3/5, 1/5, 1/5)", "equivalent_wavevectors": 24, "frequency_cm-1": 48, "speed_km_per_s": 2.2, "lifetime_ps": 10, "percent_of_heat": 4.9}], "heat_capacity_weighted_anharmonic_linewidth_percent_of_frequency": 3.3, "cubic_forces_at_classical_thermal_displacements_percent_of_harmonic": 19, "four_phonon_percent_of_heat_carrying_phonons_scattering": 10, "tunnelling_percent_of_conductivity": 15}, "structure": {"cell": {"a": 11.871}, "sites": [["Rb", "8c", 0.25, 0.25, 0.25], ["Sm", "24e", 0.2604, 0, 0], ["F", "32f", 0.3892, 0.3892, 0.3892], ["F", "48h", 0, 0.1659, 0.1659]], "relaxed_in": "r²SCAN", "starting_structure": "a measured one from the Crystallography Open Database"}, "ground_state": {"method": "r²SCAN", "program": "our DFT code", "energy_above_hull_meV_per_atom": 0, "magnetic_order_without_4f_moments": "none"}, "notes_on_the_results": {"notes": ["The conductivity would be 10% higher without four-phonon scattering, and unchanged in the relaxation-time approximation.", "Our own correction for the longest sound waves, which phono3py's mesh samples poorly, gives 20% of the conductivity.", "The grains' walls are taken to scatter every phonon. The conductivity in grains includes 0.43 W/(m K) of tunnelling, which was calculated again with the walls' scattering added to the modes' widths.", "Tunnelling isn't calculated again for the mean values without four-phonon scattering and with one isotope of each element, but is held at 0.44 W/(m K).", "By the fitted force constants, the lowest optical mode at Γ is 53 cm⁻¹, with 69% of its kinetic energy on Sm and 31% on F (27% on F2); and the lowest mode of the waves that double the cell, at X, is 47 cm⁻¹, moving the atoms mostly across the wavevector, with 68% of its kinetic energy on Sm and 32% on F (26% on F2). A mode can be low because its atoms are heavy, so these shares needn't show which atom is held most loosely.", "A separate calculation of its harmonic spectrum, by frozen waves, found no imaginary mode at its own wavevectors."]}, "run_times": {"this_property": ["Drawing of randomly displaced supercells: 2 s on 4 vCPUs (AMD EPYC).", "Our DFT code, r²SCAN single point, 30 runs: from 11 s (112 atoms, 2 k-points) to 35 s (112 atoms, 2×2×2 k-mesh) on 16 vCPUs (AMD EPYC), summing to 9.0 min.", "Our DFT code, r²SCAN single point, 2 runs (84 atoms, 2 k-points): 25 s each on 4 vCPUs (AMD EPYC).", "Our DFT code, r²SCAN DFPT permittivity and Born charges with their ground state (28 atoms, 3×3×3 k-mesh): 33 s on 16 vCPUs (AMD EPYC).", "phono3py and FourPhonon, phonon Boltzmann transport with three-phonon scattering and randomly sampled four-phonon processes, after a fit of force constants to given forces (28 atoms, 125 three-phonon q-points): 92 s on 16 vCPUs (AMD EPYC).", "Together these used 3.0 vCPU-hours."]}}